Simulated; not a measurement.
{"formula": "CsSc(SeO3)2", "space_group": "Pnma", "property": "relaxed structure and formation energy", "method": {"name": "r²SCAN", "program": "dft", "known_error": "On oxides and halides in our tests, it missed measured formation enthalpies by 0.07 eV per atom and volumes by 1% on average. Its competing phases and elements may have used any of our builds. Put on one zero, their energies agreed within 0.13 meV per atom in nine of ten, but about one magnetic run in fifty ended in another state."}, "notes": ["A learned potential took the relaxation's first steps, and DFT finished it. No distortion of lower symmetry was looked for, except any that an order of spins or orbitals brings, so the crystal may be unstable against one.", "The hull is built from a list of measured and predicted phases of these elements, in the same method. Most of those were relaxed by a learned potential and then loosely by DFT, which in a few left the potential's cell as it was.", "In our tests the cohesive energies of 22 transition metals missed by 0.4 eV per atom on average, and a compound carries its elements' errors in proportion.", "A label such as Se1 counts that element's sites, in the structure's order.", "The formation energy is relative to bcc Cs, hcp Sc (ferromagnetic in r²SCAN, unlike the real metal; the moments lower that metal by about 40 meV per Sc atom), trigonal Se and O₂ molecules.", "Our list of phases has no other structure of this formula, so none was compared.", "The gap in r²SCAN is typically 20 to 30% too narrow, by our tests."], "structure": {"cell": {"a": 17.629, "b": 5.629, "c": 7.015}, "sites": [["Cs", "4c", 0.1064, 0.25, 0.1299], ["Sc", "4c", 0.3705, 0.25, 0.1465], ["Se", "4c", 0.0314, 0.25, 0.6091], ["Se", "4c", 0.2505, 0.25, 0.5844], ["O", "4c", 0.315, 0.25, 0.405], ["O", "4c", 0.4348, 0.25, 0.8848], ["O", "8d", 0.0524, 0.0139, 0.7518], ["O", "8d", 0.1953, 0.0164, 0.5209]], "relaxed_in": "r²SCAN", "before_relaxation": {"source": "a measured one from the Crystallography Open Database", "space_group": "Pnma", "cell": {"a": 17.48, "b": 5.604, "c": 6.992}, "sites": [["Cs", "4c", 0.1062, 0.25, 0.1306], ["Sc", "4c", 0.3698, 0.25, 0.1471], ["Se", "4c", 0.0311, 0.25, 0.6101], ["Se", "4c", 0.2518, 0.25, 0.5848], ["O", "4c", 0.3151, 0.25, 0.407], ["O", "4c", 0.4344, 0.25, 0.8851], ["O", "8d", 0.0524, 0.0128, 0.7529], ["O", "8d", 0.1965, 0.0184, 0.5241]]}}, "values": {"formation_energy_eV_per_atom": -1.891, "energy_above_hull_meV_per_atom": 0, "cohesive_energy_eV_per_atom": 4.57, "band_gap_eV": 4.76, "gap_is_direct": false, "least_direct_gap_eV": 4.79, "density_g_per_cm3": 4.12, "volume_Å3_per_atom": 17.41, "magnetic_order": "none", "dimensions_of_bonding": 3, "is_polar": false, "nearest_neighbours_Å": {"Se–O": 1.7, "Sc–O": 2.06, "Cs–O": 3.12}, "neighbours": {"Cs": "12 O at 3.12 to 3.88 Å and 4 Se (1 at 3.61, 2 at 3.79 and 1 at 3.89 Å) [3 more Se at 4.08 to 4.14 Å]", "Sc": "6 O at 2.06 to 2.16 Å [ScO₆ octahedron, angles 86 to 96°]", "Se1": "3 O (1 at 1.70 and 2 at 1.71 Å) and 1 Cs at 3.61 Å", "Se2": "3 O at 1.70 Å and 2 Cs at 3.79 Å", "O1 and O2": "1 Se at 1.70 Å, 1 Sc at 2.06 to 2.16 Å (Se–O–Sc 120 to 166°) and 2 Cs at 3.41 to 3.51 Å", "O3": "1 Se at 1.71 Å, 1 Sc at 2.14 Å (Se–O–Sc 118°) and 2 Cs at 3.12 and 3.28 Å", "O4": "1 Se at 1.70 Å, 1 Sc at 2.09 Å (Se–O–Sc 140°) and 2 Cs at 3.42 and 3.88 Å"}, "lowest_mixture_of_other_formulas": [{"formula": "Cs2Se2O5", "space_group": "Pbca", "share_of_atoms": 0.45, "formation_energy_eV_per_atom": -1.366, "structure_is_by_analogy": true}, {"formula": "Sc2(SeO3)3", "space_group": "P6_3/m", "share_of_atoms": 0.35, "formation_energy_eV_per_atom": -1.937, "structure_is_from": "the Materials Project"}, {"formula": "Sc2O2(SeO3)", "space_group": "P2_1/c", "share_of_atoms": 0.2, "formation_energy_eV_per_atom": -2.751, "structure_is_from": "OQMD"}], "energy_above_that_mixture_meV_per_atom": -48}, "measured": ["Measured at 298 K: a = 17.480 Å, b = 5.604 Å and c = 6.992 Å (Song and Ok, Inorganic Chemistry, 2015; COD 4342921). The relaxed volume is 1.6% larger. In the measured cell, the relaxed fractional coordinates put every atom within 0.04 Å of its measured place.", "Measured: optical gap 5.2 eV (298 K, UV-vis diffuse reflectance).", "Measured: volume 17.12 Å³/atom (298 K, diffraction)."], "notes_on_the_results": {"notes": ["Through its 6 O, Sc shares corners with 6 Se. Through its 3 O, each Se shares corners with 3 Sc. That count leaves out Cs.", "The relaxed crystal is itself among the listed phases, one from the Materials Project, and the Materials Project or the COD lists a sample in its space group.", "No moments survive from a start with parallel spins.", "The band gap is indirect, from a point near k = (0, 0.25, 0.27) to the zone-boundary point k = (0, 0.5, 0.5). The least direct gap lies at a point near k = (0, 0.43, 0.38). Here k is in the reciprocal axes of the conventional cell."]}, "run_times": {"relaxation_and_ground_state": ["The learned potential PET-MAD, first guess at the structure, which DFT may not use (40 atoms): 14 s on 4 vCPUs (AMD EPYC).", "r²SCAN single point, 2 runs (40 atoms): 13 s (72 k-points) and 18 s (16 k-points, spin-polarised) on 16 vCPUs.", "r²SCAN relaxation (40 atoms, 16 k-points, 5 steps): 15 s on 16 vCPUs (AMD EPYC).", "r²SCAN single point with band energies, 5 runs (40 atoms, 16 k-points): from 8 s (bands at 5 k-points) to 37 s (bands at 35 k-points) on 16 vCPUs, summing to 99 s.", "Together these used 40 vCPU-minutes."]}}